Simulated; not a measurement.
{"formula": "BaAl2Se4", "space_group": "Cccm", "property": "phonon spectrum", "method": {"name": "harmonic phonons by finite displacements in r²SCAN+rVV10", "program": "The DFT code for the forces and phonopy 4.13 for the interpolation, with our own scripts for the force constants and sums", "known_error": "In our tests of r²SCAN on insulators without moments, the highest optical frequency at Γ, without any longitudinal shift, was typically 1.3% from the measured one (91 crystals) and the entropy at 298 K 1.2% (62), with nine in ten within about 6 and 4%, but one soft polar mode was 30% too low."}, "notes": ["The force constants are from frozen waves at 6 distinct wavevectors, on a superlattice that is at least 12 Å across.", "The LO–TO splitting is from Born charges and ε∞ found by perturbation theory with r²SCAN.", "The sums over the modes are given whether or not the crystal survives to each temperature, and leave out anharmonicity and thermal expansion.", "An instability between the calculated wavevectors could be missed, as could a weak one to a uniform strain.", "The Debye temperature is that of a Debye spectrum with the same mean frequency, and can lie far from the usual one, which rests on the sound waves.", "The dispersion's lines are in the reciprocal axes of the conventional cell, and run from Γ up to the wave that doubles the primitive cell. A point with * is interpolated, which is least sure for the lowest branches, and can make a real mode imaginary. At ζ = 0 the longitudinal modes have their shift for that direction.", "Wavevectors q are in the reciprocal axes of the conventional cell. After ≡ comes the shortest equivalent one.", "The remaining notes are on the crystal's structure and ground state.", "The gap in r²SCAN+rVV10 is typically 20 to 30% too narrow, by our tests."], "structure": {"cell": {"a": 6.192, "b": 11.353, "c": 11.385}, "sites": [["Ba", "4a", 0, 0, 0.25], ["Al", "8l", 0.0007, 0.2568, 0], ["Se", "8k", 0.25, 0.25, 0.1612], ["Se", "8l", 0.2404, 0.911, 0]], "relaxed_in": "r²SCAN+rVV10", "starting_structure": "a calculated one from the Materials Project"}, "values": {"has_imaginary_modes": false, "highest_frequency_cm-1": 443, "optical_frequencies_at_gamma_cm-1": [32, 51, 55, 56, 65, 74, 84, 90, 92, 94, 103, 104, 108, 121, 122, 123, 124, 130, 131, 134, 135, 175, 175, 181, 186, 214, 214, 296, 296, 297, 298, 327, 327, 369, 374, 375, 396, 429, 437], "frequencies_at_zone_boundary_cm-1": {"q = (0, 0, 1/2)": [26, 26, 28, 28, 48, 48, 54, 54, 77, 77, 94, 94, 102, 102, 104, 104, 120, 120, 128, 128, 132, 132, 138, 138, 175, 175, 183, 183, 214, 214, 296, 296, 298, 298, 327, 327, 375, 375, 395, 395, 433, 433], "q = (1/2, 1/2, 0)": [38, 45, 46, 56, 74, 76, 77, 77, 79, 81, 93, 94, 96, 97, 99, 102, 113, 113, 114, 117, 121, 129, 143, 146, 146, 146, 205, 206, 206, 207, 299, 303, 303, 303, 363, 372, 380, 381, 397, 400, 410, 424], "q = (1/2, 1/2, 1/2)": [39, 49, 54, 56, 65, 67, 75, 81, 83, 84, 90, 92, 94, 97, 103, 106, 111, 112, 115, 118, 121, 128, 142, 146, 146, 146, 206, 206, 206, 206, 299, 303, 303, 303, 362, 372, 380, 380, 400, 406, 407, 418], "q = (1, 0, 0) ≡ (0, 1, 0)": [49, 50, 55, 57, 60, 60, 60, 68, 74, 77, 80, 99, 101, 105, 106, 107, 109, 114, 123, 125, 125, 129, 130, 135, 174, 175, 186, 190, 212, 214, 296, 296, 298, 299, 331, 331, 370, 395, 397, 399, 437, 443], "q = (1, 0, 1/2) ≡ (0, 1, 1/2)": [53, 53, 56, 56, 60, 60, 61, 61, 78, 78, 89, 89, 99, 99, 106, 106, 113, 113, 124, 124, 127, 127, 133, 133, 175, 175, 188, 188, 212, 212, 296, 296, 298, 298, 331, 331, 385, 385, 398, 398, 440, 440]}, "dispersion_cm-1": {"(ζ, 0, 0)": {"ζ = 0": [0, 0, 0, 32, 51, 55, 56, 71, 74, 84, 90, 92, 95, 103, 104, 108, 121, 122, 123, 124, 131, 131, 134, 135, 175, 175, 181, 186, 214, 214, 296, 297, 297, 298, 327, 358, 369, 374, 396, 410, 429, 437], "ζ = 1/2*": [43, 46, 51, 58, 58, 74, 77, 79, 85, 87, 88, 91, 93, 98, 100, 107, 110, 111, 115, 118, 124, 127, 144, 144, 145, 147, 206, 206, 206, 208, 300, 303, 303, 303, 367, 367, 380, 382, 397, 399, 412, 425], "ζ = 1": [49, 50, 55, 57, 60, 60, 60, 68, 74, 77, 80, 99, 101, 105, 106, 107, 109, 114, 123, 125, 125, 129, 130, 135, 174, 175, 186, 190, 212, 214, 296, 296, 298, 299, 331, 331, 370, 395, 397, 399, 437, 443]}, "(0, ζ, 0)": {"ζ = 0": [0, 0, 0, 32, 51, 56, 56, 65, 74, 84, 90, 95, 103, 103, 104, 108, 121, 122, 123, 124, 130, 134, 135, 140, 175, 175, 181, 187, 214, 214, 296, 297, 297, 298, 327, 330, 369, 375, 396, 397, 429, 437], "ζ = 1/2*": [29, 33, 42, 49, 54, 57, 62, 65, 78, 80, 83, 94, 98, 103, 109, 112, 113, 115, 123, 124, 129, 133, 135, 136, 174, 175, 183, 188, 213, 214, 296, 296, 297, 298, 329, 331, 370, 387, 395, 398, 433, 440], "ζ = 1": [49, 50, 55, 57, 60, 60, 60, 68, 74, 77, 80, 99, 101, 105, 106, 107, 109, 114, 123, 125, 125, 129, 130, 135, 174, 175, 186, 190, 212, 214, 296, 296, 298, 299, 331, 331, 370, 395, 397, 399, 437, 443]}, "(0, 0, ζ)": {"ζ = 0": [0, 0, 0, 32, 51, 55, 56, 65, 74, 84, 90, 92, 103, 103, 104, 108, 121, 122, 123, 124, 130, 131, 135, 147, 175, 175, 181, 186, 214, 214, 296, 297, 297, 298, 327, 327, 374, 375, 394, 396, 429, 437], "ζ = 1/4*": [14, 14, 25, 32, 42, 53, 57, 66, 69, 83, 92, 93, 103, 103, 104, 107, 120, 120, 125, 129, 130, 131, 134, 144, 175, 175, 182, 185, 214, 214, 296, 296, 297, 298, 327, 327, 374, 375, 394, 396, 430, 436], "ζ = 1/2": [26, 26, 28, 28, 48, 48, 54, 54, 77, 77, 94, 94, 102, 102, 104, 104, 120, 120, 128, 128, 132, 132, 138, 138, 175, 175, 183, 183, 214, 214, 296, 296, 298, 298, 327, 327, 375, 375, 395, 395, 433, 433]}}, "density_of_states": {"bin_width_cm-1": 25, "percent_of_modes": [0, 6, 11, 15, 14, 12, 3, 3, 6, 0, 0, 6, 4, 2, 3, 8, 3, 3]}, "mean_frequency_cm-1": 182, "mean_frequency_by_element_cm-1": {"Ba": 80, "Al": 316, "Se": 140}, "debye_temperature_of_the_mean_frequency_K": 349, "widest_gap_cm-1": 82, "branch_groups": [{"branches": 30, "range_cm-1": [0, 214], "kinetic_energy_percent": {"Se": 73, "Ba": 20}}, {"branches": 4, "range_cm-1": [296, 303], "kinetic_energy_percent": {"Al": 81, "Se": 18}}, {"branches": 8, "range_cm-1": [327, 443], "kinetic_energy_percent": {"Al": 84, "Se": 16}}], "zero_point_energy_meV_per_atom": 33.8, "vibrational_free_energy_meV_per_atom": {"50 K": 33, "100 K": 28, "200 K": 7, "298 K": -25, "600 K": -164, "1000 K": -407}, "vibrational_entropy_J_per_K_mol_atoms": {"50 K": 5.3, "100 K": 13.7, "200 K": 26.4, "298 K": 35.2, "600 K": 51.9, "1000 K": 64.4}, "isochoric_heat_capacity_J_per_K_mol_atoms": {"50 K": 8.9, "100 K": 15.4, "200 K": 21.0, "298 K": 22.9, "600 K": 24.4, "1000 K": 24.7}, "isochoric_specific_heat_at_298_K_J_per_g_K": 0.316, "mean_on_site_force_constant_N_per_m": {"Ba": 61, "Al": 178, "Se": 122}, "rms_displacement_along_one_axis_at_298_K_Å": {"Ba": 0.12, "Al": 0.107, "Se": 0.11}, "rms_displacement_along_one_axis_at_0_K_Å": {"Ba": 0.043, "Al": 0.053, "Se": 0.045}, "rms_displacement_by_axis_at_298_K_Å": {"Ba": {"a": 0.142, "b": 0.107, "c": 0.108}, "Al": {"a": 0.089, "b": 0.114, "c": 0.116}, "Se": {"a": 0.102, "b": 0.115, "c": 0.114}}}, "ground_state": {"method": "r²SCAN+rVV10", "program": "dft", "energy_above_hull_meV_per_atom": 0, "magnetic_order": "none"}, "notes_on_the_results": {"notes": ["The optical frequencies at Γ are without the shift of the longitudinal modes, which takes none above the highest.", "The zone's boundary is listed only where a wave doubles the cell. The softest mode there has 49% of its kinetic energy on Se and 44% on Ba, and moves the atoms mostly along a. Ba moves furthest."]}, "run_times": {"this_property": ["r²SCAN+rVV10 single point, 58 runs: from 9 s (14 atoms, 64 k-points) to 36 s (28 atoms, 32 k-points) on 16 vCPUs (AMD EPYC), summing to 23 min.", "r²SCAN DFPT permittivity and Born charges with their ground state (14 atoms, 24 k-points, further k-points of its own for the field's response): 32 s on 4 vCPUs (Intel Xeon 6975P-C).", "phonopy, phonon spectrum and thermal properties from given force constants (14 atoms): 7 s on 4 vCPUs (Intel Xeon).", "phonopy, phonon density of states from given force constants (14 atoms): 3 s on 4 vCPUs (Intel Xeon).", "phonopy, phonon dispersion from given force constants (14 atoms): 2 s on 4 vCPUs (Intel Xeon).", "Together these used 6.3 vCPU-hours."]}}